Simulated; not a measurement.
{"formula": "Ni12IrCu3", "space_group": "P4/mmm", "property": "Mössbauer parameters", "of": {"nucleus": "193Ir"}, "method": {"name": "r²SCAN", "program": "dft", "known_error": "These runs use the DFT code's usual PAW data, as the ground state did."}, "notes": ["The hyperfine field rests on the calculated magnetic order, leaves out its orbital and dipolar parts, which can be as large, and isn't given as a value. It has hardly been tested at this nucleus, and may be several times off.", "Spin–orbit coupling is left out, which can move the gradients at and beside Ir. In our tests it moved some heavy elements' by next to nothing, and Bi's in Bi₂Se₃ by over half.", "The gradients are those of the magnetic state, whose order, uneven filling of the orbitals or slight distortion can give a site a gradient or an asymmetry that the structure's symmetry forbids.", "The remaining notes are on the crystal's structure and ground state.", "The magnetic orders were compared without spin–orbit coupling, which is strong on Ir, and can change which is lowest.", "r²SCAN can give a metal moments that are too large, or that the real one lacks, and can choose the wrong order."], "values": {"sites": {"Ir": {"isomer_shift_mm_per_s": 0.86, "quadrupole_splitting_mm_per_s": -0.38, "Vzz_1e21_V_per_m2": -2.47, "asymmetry": 0, "Vzz_axis": "along c", "contact_hyperfine_field_T": null}}}, "structure": {"cell": {"a": 3.533, "c": 14.015}, "sites": [["Ni", "1a", 0, 0, 0], ["Ni", "1b", 0, 0, 0.5], ["Ni", "2g", 0, 0, 0.2532], ["Ni", "4i", 0, 0.5, 0.1293], ["Ni", "4i", 0, 0.5, 0.3769], ["Ir", "1c", 0.5, 0.5, 0], ["Cu", "1d", 0.5, 0.5, 0.5], ["Cu", "2h", 0.5, 0.5, 0.2545]], "relaxed_in": "r²SCAN", "starting_structure": "a calculated one from the Alexandria database"}, "ground_state": {"method": "r²SCAN", "program": "dft", "energy_above_hull_meV_per_atom": 42, "magnetic_order": "ferromagnetic"}, "notes_on_the_results": {"notes": ["The parameters are for atoms at rest. Velocities are for the γ ray of 73 keV. The splitting has the sign of eQVzz, for the ground level's tabulated quadrupole moment Q of +751 mb (Stone, IAEA, INDC(NDS)-0833, 2021).", "At Ir the calculation gives a contact hyperfine field of −57.0 T, counted as positive along the crystal's net spin moment.", "By Löwdin's projections in the DFT code, Ir's d orbitals hold 8.10 electrons, and dxy + dx²−y² − (dxz + dyz)/2 − dz² is +0.01, with z along the axis of Vzz. These counts move charge from anions to cations, so they compare only between sites with like neighbours, and to about 0.03 electron. A positive imbalance makes Vzz more positive, but uneven p orbitals, which aren't counted, often outweigh it.", "The isomer shift is against Ir metal, from the density at the nucleus by a straight line that is fitted to the measured shifts of 7 sites. So few sites make the known error itself unsure, and five of them are complex ions, which we calculated in salts of our own choice."]}, "run_times": {"this_property": ["r²SCAN single point with electric field gradients (16 atoms, 1,014 k-points, spin-polarised): 74 s on 16 vCPUs (Intel Xeon).", "r²SCAN single point with electric field gradients on a coarser k-mesh as a check (16 atoms, 512 k-points, spin-polarised): 6.3 min on 4 vCPUs (Intel Xeon).", "r²SCAN single point (16 atoms, 1,176 k-points, spin-polarised): 57 s on 16 vCPUs (AMD EPYC).", "Together these used 60 vCPU-minutes."]}}